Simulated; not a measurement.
{"formula": "Hg2CdS3", "space_group": "Cc", "property": "a calculation that gave no result", "of": {"calculation": "a switching path"}, "method": {"name": "a switching path, for the crystal as relaxed in r²SCAN+rVV10", "program": "The DFT code for the ground state"}, "caution": "The crystal's structure or ground state is in some doubt; see the notes after the results.", "structure": {"cell": {"a": 7.2, "b": 12.468, "c": 7.207, "beta": 109.52}, "sites": [["Hg", "4a", 0.0004, 0.0831, -0.0008], ["Hg", "4a", 0, 0.2507, 0.5], ["Cd", "4a", 0.4993, 0.0834, 0.4988], ["S", "4a", 0.3727, 0.4163, 0.1234], ["S", "4a", 0.3766, 0.0818, 0.1264], ["S", "4a", 0.3762, 0.249, 0.624]], "relaxed_in": "r²SCAN+rVV10", "starting_structure": "a calculated one from the Alexandria database"}, "ground_state": {"method": "r²SCAN+rVV10", "program": "dft", "energy_above_hull_meV_per_atom": 32, "magnetic_order": "none"}, "notes_on_the_results": {"notes": ["The polarisation would be the change from a reference, a non-polar structure halfway to the reversed crystal, and each one that DFT was given couldn't be relaxed, or changed too far as it relaxed. The search found only far references, which take a large shear, or a shift of over 1.2 Å for some atom or 0.56 Å as a root mean square. A real crystal may well not switch by so long a route. Of four far references that were found, DFT was given only the one that a learned potential, PET-OMat, chose after relaxing each itself. No value here is the potential's.", "The remaining notes are on the crystal's structure and ground state.", "In r²SCAN+rVV10, a gap as narrow as this crystal's is often half the real one, or less."]}, "run_times": {"this_calculation": ["The learned potential PET-OMat, screening of polarisation-switching paths (12 atoms, 4 paths): 29 s on 4 vCPUs (AMD EPYC).", "r²SCAN+rVV10 relaxation, 2 runs (12 atoms): 8 s (60 k-points, 5 steps) and 81 s (4×4×4 k-mesh, 25 steps) on 16 vCPUs.", "r²SCAN+rVV10 single point (12 atoms, 160 k-points): 15 s on 16 vCPUs (Intel Xeon).", "Together these used 30 vCPU-minutes."]}}